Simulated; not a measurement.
{"formula": "Ti3Cr2Ga6", "space_group": "Pmmn", "property": "Bader charges", "method": {"name": "r²SCAN, with Bader's analysis of the density", "program": "our DFT code", "known_error": "In our tests on over 100 crystals, our DFT code's and VASP's mean charges of an element differed by 0.01 e in the median, and by about 0.3 e at most, in perchlorates, where our DFT code's match a calculation with all the electrons."}, "notes": ["Sites are numbered by element in the order of the structure's list, and are given only where an element's atoms differ by 0.05 e or more.", "A Bader charge is not an oxidation state: in a salt it's usually smaller, and in an alloy it also counts how the atoms share the space.", "Our own script averages the atoms' charges, and gives any maximum of the density on a bond between two like atoms of a non-metal or metalloid to those atoms.", "Electrons between the atoms, as in an electride, count as an atom's unless the density has a maximum there.", "The remaining notes are on the crystal's structure and ground state.", "r²SCAN puts the magnetic metals Cr, Fe and Co too low in energy beside many of their compounds, so one that has been made can seem unstable, most of all where that element is among its competing phases.", "r²SCAN can give a metal moments that are too large, or that the real one lacks, and can choose the wrong order."], "structure": {"origin_choice": 2, "cell": {"a": 5.247, "b": 8.538, "c": 7.566}, "sites": [["Ti", "2a", 0.25, 0.25, 0.2223], ["Ti", "4e", 0.25, 0.526, 0.6427], ["Cr", "4c", 0, 0, 0], ["Ga", "2a", 0.25, 0.25, 0.8667], ["Ga", "2b", 0.25, 0.75, 0.9054], ["Ga", "4e", 0.25, 0.5502, 0.2825], ["Ga", "4f", 0.0079, 0.25, 0.5332]], "relaxed_in": "r²SCAN", "starting_structure": "a guess, made by putting other elements into a known structure and scaling its cell"}, "values": {"mean_charges_e": {"Ti": 1.23, "Cr": 0.31, "Ga": -0.72}, "charges_of_unlike_sites_e": {"Ga1": -0.53, "Ga2": -0.86, "Ga3": -0.77, "Ga4": -0.7}, "mean_basin_volumes_Å3": {"Ti": 11.3, "Cr": 13.1, "Ga": 18.2}}, "ground_state": {"method": "r²SCAN", "program": "our DFT code", "energy_above_hull_meV_per_atom": 32, "magnetic_order": "antiferromagnetic"}, "run_times": {"this_property": ["Our DFT code, r²SCAN single point with Bader charges (22 atoms, 280 k-points, spin-polarised): 2.0 min on 16 vCPUs (Intel Xeon)."]}}